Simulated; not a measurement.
{"material": "amorphous SiO₂/largely crystalline HfO₂ with an oxide layer of 50% Ag and 50% Ba", "family": "dipole layers between amorphous silica and largely crystalline hafnia", "design": {"dopant": "Ag", "codopant": "Ba", "share": 50}, "added_cations_1e14_per_cm2": {"Ag": 3.63, "Ba": 3.63}, "method": "Learned potentials made this structure. NEP89 quenched the two films, and PET-MAD relaxed them, and then, with every mass set to 25 u, melted the middle of the stack at 5000 K, held it at 3200 K for 4.5 ps, cooled it to 1400 K in 9 ps and then to 100 K, and relaxed it. r²SCAN at 500 eV (PAW, Γ point, dipole correction) then relaxed it for up to 12 steps, towards 0.12 eV/Å. Atoms tagged 0 stayed where the potentials put them, and those tagged 2 moved as one body. The undoped stacks' and crystalline oxides' values were calculated beforehand in the DFT code, with the same PAW files. A threshold shift is the vacuum step of a blank, which is the same stack with a layer of HfO₂, less this stack's.", "check_against_measurements": "This method missed its check: for six elements, differences between mean shifts were 0.32 V off, where 0.25 was allowed and predicting no change gives 0.44. That supports a large change's direction, and not its size. The other quantities are unchecked. No measured shift was compared for Ag. No measured shift was compared for Ba.", "limits": "There is no silicon channel, gate metal or fixed charge, and the layer was put at the interface by hand. The potentials have no explicit long-range electrostatics. PET-MAD's energies favour large dipoles more than r²SCAN's do, so it probably exaggerates differences between layers. The slab's free faces can set its gap. The melt's height is fixed by an assumed volume for each oxide, which the added thickness mostly repeats.", "note": "This is one small glass. Its step scatters from glass to glass by 0.6 to 1.2 V, depending on the layer, so only the mean of many is a prediction. A state's shares are as the DFT code divides it among the atoms, and another division would give other shares.", "zero_of_the_shifts": "The blank only adds HfO₂ to HfO₂, which should shift nothing, yet its vacuum step lies 0.26 ± 0.05 V from that of the stack with no layer, for an unknown cause. So the zero of these shifts is unsure by about that much, and those from the blank were mostly more negative than the measured ones.", "threshold_shift_of_all_cells_V": {"mean": -1.157, "standard_error": 0.089, "cells": 121, "mean_from_the_stack_with_no_layer": -0.899}, "r2SCAN": {"vacuum_step_hafnia_less_silica_eV": 0.552, "slab_gap_eV": 2.547, "highest_filled_state_shares": {"O": 0.95, "Si": 0.0, "Hf": 0.05, "Ag": 0.0, "Ba": 0.0}, "lowest_empty_state_shares": {"O": 0.48, "Si": 0.07, "Hf": 0.01, "Ag": 0.41, "Ba": 0.03}, "threshold_shift_V": -2.41, "largest_force_left_eV_per_angstrom": 0.094, "dopants": {"Ag": {"effective_coordination_number": 2.68, "oxygen_bond_angstrom": 2.222, "share_of_its_oxygens_on_Si": 0.75, "share_of_its_oxygens_on_Hf": 0.25}, "Ba": {"effective_coordination_number": 4.54, "oxygen_bond_angstrom": 2.662, "share_of_its_oxygens_on_Si": 0.56, "share_of_its_oxygens_on_Hf": 0.56}}, "Si_O_Si_bridges": 45, "oxygens_on_one_Si": 7, "O_O_bonds": 0}, "structure_from_the_learned_potentials": {"cell_angstrom": [10.5, 10.5, 29.0], "elements": "O O Si O Si O O O O O Si Si O O O O O O O Si O O Si O O O O O Si O O O O Si O Si O Si O O Si O O O Si O O O Si O Si Si Si Si Si O O O O O O O O O Si Si Si Si O Si O Si Hf O O O Hf Hf O O O O O O Hf Hf O O O O O O O O O O O O O O O Hf Hf O O Hf Hf O O Hf Hf O O O Hf O O Hf Hf Hf O Hf O O O O O Hf O O Hf Hf O Hf O O O O Hf Hf O O Hf Hf Ag Ba Ba Ag Ag O O Ba O Ba O O O Ag", "tags": "00010011011110000011101100110101000001010110010010111111110011111000000011221221212122212111122122222211211112222122112211212112221121111212111211111111111111", "positions_angstrom": [[3.497, 2.172, 6.22], [4.709, 10.22, 8.547], [0.591, 2.062, 8.582], [7.34, 2.49, 9.34], [2.102, 1.363, 6.23], [1.678, 7.81, 5.122], [0.824, 2.402, 10.116], [3.995, 9.365, 12.522], [9.574, 1.588, 8.238], [8.936, 0.584, 10.444], [6.709, 3.928, 9.713], [8.571, 5.688, 11.569], [5.337, 3.857, 10.575], [1.025, 2.388, 5.564], [9.637, 4.157, 6.313], [4.038, 8.484, 5.774], [7.383, 0.137, 8.189], [5.687, 0.768, 6.38], [5.293, 7.701, 10.485], [4.034, 4.462, 11.386], [9.666, 6.356, 10.497], [10.448, 8.305, 8.855], [4.383, 1.012, 9.491], [7.844, 4.544, 10.708], [1.365, 6.654, 7.503], [8.922, 6.267, 7.933], [7.852, 8.022, 9.608], [2.427, 7.888, 9.767], [2.509, 8.99, 5.88], [8.557, 0.612, 12.986], [2.26, 10.498, 5.355], [2.867, 1.065, 10.048], [4.19, 7.248, 8.151], [8.236, 1.189, 9.057], [9.948, 6.637, 5.587], [6.011, 10.142, 7.521], [7.526, 5.428, 5.893], [3.929, 7.168, 9.733], [5.747, 3.474, 6.295], [5.796, 0.652, 13.318], [4.978, 2.168, 6.834], [9.303, 5.219, 12.904], [0.695, 1.22, 12.129], [4.911, 2.234, 8.477], [9.001, 5.64, 6.442], [7.397, 6.806, 11.881], [5.216, 6.1, 6.255], [1.629, 1.094, 7.778], [2.034, 1.899, 11.249], [0.963, 3.523, 7.942], [7.165, 10.248, 13.133], [9.227, 7.263, 9.174], [4.496, 0.386, 12.301], [9.913, 5.149, 14.475], [6.856, 8.009, 10.889], [3.577, 5.726, 10.382], [4.355, 4.924, 12.868], [8.71, 4.667, 15.481], [6.573, 4.87, 8.348], [2.074, 9.091, 7.433], [6.921, 9.338, 11.777], [5.21, 0.819, 10.867], [10.248, 9.332, 12.226], [2.683, 3.488, 11.321], [9.783, 0.338, 11.851], [6.244, 4.941, 6.74], [4.938, 7.596, 6.782], [1.471, 7.997, 8.428], [6.199, 8.6, 7.055], [1.042, 6.544, 5.904], [1.518, 5.007, 5.62], [0.704, 3.779, 6.339], [9.799, 8.906, 19.752], [0.224, 4.715, 17.486], [6.303, 6.508, 22.063], [9.803, 3.985, 21.873], [6.248, 4.037, 19.779], [8.053, 5.392, 22.355], [8.049, 9.272, 23.809], [8.084, 10.492, 20.122], [6.303, 3.983, 21.871], [8.418, 1.818, 16.407], [2.803, 6.507, 22.064], [0.982, 7.821, 20.01], [4.552, 5.393, 22.355], [1.051, 0.145, 22.341], [8.056, 6.833, 23.875], [2.791, 10.256, 18.126], [9.802, 1.264, 22.055], [4.524, 7.918, 19.67], [2.556, 7.531, 18.108], [0.123, 6.59, 14.772], [6.196, 0.11, 18.186], [4.55, 9.272, 23.813], [4.553, 6.832, 23.878], [1.277, 5.097, 20.196], [6.3, 9.236, 21.859], [4.551, 4.019, 23.824], [9.803, 6.51, 22.053], [4.551, 1.577, 23.869], [9.803, 9.239, 21.857], [6.304, 7.982, 23.445], [4.44, 6.54, 18.052], [7.148, 2.716, 18.651], [2.803, 9.233, 21.859], [7.846, 6.547, 18.632], [10.036, 3.142, 16.519], [4.515, 10.392, 20.196], [4.556, 5.232, 20.201], [1.052, 5.393, 22.354], [9.803, 7.98, 23.44], [1.053, 4.019, 23.826], [1.052, 1.576, 23.872], [2.979, 5.042, 18.11], [2.803, 7.982, 23.446], [2.802, 1.26, 22.053], [6.19, 5.231, 18.057], [4.283, 1.192, 18.431], [9.803, 2.726, 23.453], [6.302, 2.725, 23.451], [2.382, 2.219, 18.872], [0.992, 0.901, 18.274], [8.051, 4.019, 23.827], [0.92, 1.634, 16.351], [2.801, 3.983, 21.87], [7.939, 7.969, 20.018], [7.876, 5.258, 20.151], [4.551, 0.144, 22.339], [1.048, 6.832, 23.875], [6.302, 1.26, 22.057], [8.254, 1.138, 18.354], [2.936, 3.921, 19.769], [8.052, 1.577, 23.873], [2.726, 8.925, 19.699], [0.984, 10.371, 20.133], [9.957, 2.211, 18.522], [9.701, 7.201, 18.251], [1.051, 9.271, 23.811], [1.052, 6.18, 18.565], [8.052, 0.146, 22.34], [4.68, 2.705, 19.714], [6.38, 7.802, 17.995], [6.197, 9.147, 19.687], [2.802, 2.726, 23.449], [1.878, 9.154, 12.287], [2.743, 2.716, 14.838], [6.459, 3.434, 16.05], [6.523, 9.85, 16.246], [1.052, 4.902, 10.062], [0.442, 3.891, 14.699], [7.295, 9.214, 14.376], [9.895, 9.099, 14.969], [3.207, 1.389, 12.543], [5.078, 7.265, 13.772], [9.814, 10.048, 18.023], [4.468, 1.962, 16.649], [4.245, 6.636, 16.053], [2.16, 6.544, 15.515]]}, "structure_after_r2SCAN": {"cell_angstrom": [10.5, 10.5, 29.0], "elements": "O O Si O Si O O O O O Si Si O O O O O O O Si O O Si O O O O O Si O O O O Si O Si O Si O O Si O O O Si O O O Si O Si Si Si Si Si O O O O O O O O O Si Si Si Si O Si O Si Hf O O O Hf Hf O O O O O O Hf Hf O O O O O O O O O O O O O O O Hf Hf O O Hf Hf O O Hf Hf O O O Hf O O Hf Hf Hf O Hf O O O O O Hf O O Hf Hf O Hf O O O O Hf Hf O O Hf Hf Ag Ba Ba Ag Ag O O Ba O Ba O O O Ag", "tags": "00010011011110000011101100110101000001010110010010111111110011111000000011221221212122212111122122222211211112222122112211212112221121111212111211111111111111", "positions_angstrom": [[3.497, 2.172, 6.22], [4.709, 10.22, 8.547], [0.591, 2.062, 8.582], [7.334, 2.489, 9.322], [2.102, 1.363, 6.23], [1.678, 7.81, 5.122], [0.821, 2.402, 10.11], [4.015, 9.468, 12.537], [9.574, 1.588, 8.238], [8.958, 0.621, 10.428], [6.675, 3.912, 9.695], [8.445, 5.783, 11.469], [5.292, 3.825, 10.526], [1.025, 2.388, 5.564], [9.637, 4.157, 6.313], [4.038, 8.484, 5.774], [7.383, 0.137, 8.189], [5.687, 0.768, 6.38], [5.245, 7.895, 10.417], [4.049, 4.461, 11.393], [9.59, 6.405, 10.447], [10.448, 8.305, 8.855], [4.372, 1.019, 9.481], [7.778, 4.571, 10.671], [1.365, 6.654, 7.503], [8.922, 6.267, 7.933], [7.816, 8.091, 9.494], [2.415, 7.889, 9.76], [2.509, 8.99, 5.88], [8.595, 0.66, 12.946], [2.26, 10.498, 5.355], [2.857, 1.076, 10.028], [4.19, 7.248, 8.151], [8.236, 1.189, 9.057], [9.948, 6.637, 5.587], [6.011, 10.142, 7.521], [7.526, 5.428, 5.893], [3.926, 7.215, 9.737], [5.747, 3.474, 6.295], [5.853, 0.763, 13.242], [4.978, 2.168, 6.834], [9.152, 5.348, 12.79], [0.721, 1.285, 12.138], [4.911, 2.234, 8.477], [9.001, 5.64, 6.442], [7.276, 6.899, 11.735], [5.216, 6.1, 6.255], [1.629, 1.094, 7.778], [2.049, 1.927, 11.236], [0.963, 3.523, 7.942], [7.188, 10.316, 13.019], [9.194, 7.312, 9.134], [4.514, 0.479, 12.295], [9.599, 5.357, 14.381], [6.818, 8.144, 10.776], [3.662, 5.808, 10.479], [4.414, 4.799, 12.895], [8.284, 4.889, 15.237], [6.573, 4.87, 8.348], [2.074, 9.091, 7.433], [6.96, 9.492, 11.609], [5.208, 0.877, 10.842], [10.288, 9.373, 12.127], [2.65, 3.551, 11.271], [9.82, 0.38, 11.829], [6.244, 4.941, 6.74], [4.938, 7.596, 6.782], [1.471, 7.997, 8.428], [6.199, 8.6, 7.055], [1.042, 6.544, 5.904], [1.518, 5.007, 5.62], [0.704, 3.779, 6.339], [9.314, 9.024, 19.294], [-0.335, 4.824, 17.19], [5.828, 6.654, 21.576], [9.328, 4.131, 21.386], [5.785, 4.177, 19.292], [7.578, 5.539, 21.868], [7.574, 9.418, 23.322], [7.611, 10.6, 19.65], [5.828, 4.13, 21.384], [7.936, 1.944, 15.971], [2.328, 6.654, 21.578], [0.511, 7.959, 19.52], [4.077, 5.54, 21.868], [0.576, 0.291, 21.854], [7.581, 6.979, 23.388], [2.3, 10.41, 17.66], [9.327, 1.411, 21.568], [4.058, 8.058, 19.24], [2.125, 7.684, 17.637], [-0.198, 6.783, 14.691], [5.724, 0.233, 17.757], [4.075, 9.419, 23.326], [4.078, 6.978, 23.391], [0.822, 5.268, 19.723], [5.825, 9.382, 21.373], [4.076, 4.165, 23.337], [9.328, 6.657, 21.566], [4.076, 1.723, 23.383], [9.328, 9.385, 21.371], [5.828, 8.129, 22.959], [3.999, 6.646, 17.691], [6.671, 2.832, 18.199], [2.328, 9.38, 21.372], [7.41, 6.653, 18.124], [9.548, 3.234, 16.205], [4.038, 10.526, 19.714], [4.084, 5.402, 19.669], [0.577, 5.539, 21.867], [9.328, 8.127, 22.953], [0.578, 4.165, 23.339], [0.577, 1.723, 23.385], [2.477, 5.173, 17.609], [2.328, 8.128, 22.959], [2.327, 1.406, 21.567], [5.744, 5.342, 17.559], [3.82, 1.33, 18.011], [9.328, 2.873, 22.966], [5.827, 2.872, 22.965], [1.916, 2.386, 18.395], [0.525, 1.059, 17.903], [7.576, 4.165, 23.341], [0.419, 1.703, 15.96], [2.326, 4.13, 21.383], [7.478, 8.074, 19.523], [7.411, 5.398, 19.654], [4.076, 0.29, 21.852], [0.573, 6.978, 23.388], [5.827, 1.406, 21.57], [7.737, 1.247, 17.906], [2.459, 4.082, 19.295], [7.577, 1.723, 23.387], [2.258, 9.064, 19.23], [0.518, 10.498, 19.681], [9.453, 2.322, 18.133], [9.244, 7.396, 17.729], [0.576, 9.418, 23.325], [0.585, 6.332, 18.092], [7.577, 0.293, 21.853], [4.199, 2.867, 19.254], [5.904, 7.909, 17.543], [5.74, 9.259, 19.238], [2.327, 2.872, 22.962], [1.896, 9.191, 12.338], [2.322, 2.917, 14.654], [6.0, 3.559, 15.484], [6.22, 9.856, 15.902], [0.924, 4.875, 10.216], [0.078, 4.07, 14.534], [7.254, 9.194, 14.174], [9.774, 9.297, 15.075], [3.23, 1.488, 12.495], [5.088, 7.307, 13.663], [9.352, 10.189, 17.576], [4.076, 2.084, 16.237], [3.895, 6.726, 15.664], [1.884, 6.744, 15.087]]}, "run_times": ["melt and quench of 2 cells with the learned potential PET-MAD, 64 runs (158 atoms): 1,926 to 5,491 s each on 4 vCPUs (AMD EPYC, Intel Xeon).", "r²SCAN relaxation, 122 runs (158 atoms): 113 to 1,238 s each on 16 vCPUs (AMD EPYC, Intel Xeon).", "HSE06 single point, 3 runs (158 atoms): 436 to 869 s each on 16 vCPUs (AMD EPYC, Intel Xeon)."]}